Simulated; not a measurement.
{"formula": "Cs2NaYF6", "space_group": "Fm-3m", "property": "lattice thermal conductivity", "of": {"temperature_K": 600}, "method": {"name": "the phonons' Boltzmann equation with three-phonon, four-phonon and isotope scattering, and wave-like tunnelling between branches, on forces from r²SCAN", "program": "The DFT code, phono3py 4.13 and FourPhonon 1.3, with our own scripts for the force constants", "known_error": "In our tests near 300 K, some in PBEsol, crystals that were too anharmonic for this method or had imaginary modes came out at 0.3 to 4 times the measured value."}, "notes": ["Wavevectors q are in the reciprocal axes of the conventional cell.", "The remaining notes are on the crystal's structure and ground state.", "The gap of a halide in r²SCAN is typically 25 to 35% too narrow, by our tests."], "caution": "Some of these results are doubtful; see the notes after them.", "values": {"conductivity_W_per_m_K": null}, "structure": {"cell": {"a": 9.025}, "sites": [["Cs", "8c", 0.25, 0.25, 0.25], ["Na", "4a", 0, 0, 0], ["Y", "4b", 0.5, 0.5, 0.5], ["F", "24e", 0.2589, 0, 0]], "relaxed_in": "r²SCAN", "starting_structure": "a calculated one from the Materials Project"}, "ground_state": {"method": "r²SCAN", "program": "dft", "energy_above_hull_meV_per_atom": 0, "magnetic_order": "none"}, "notes_on_the_results": {"notes": ["The conductivity isn't settled, since in displacements as large as thermal motion's at 600 K the cubic forces are 35.6% of the harmonic ones, and we trust force constants of the lattice at rest only up to 30%. The fitted force constants give no imaginary phonon.", "Its phonons' widths are on average 16.1% of their frequencies, counting none as over 100%, where we trust this perturbation theory only up to 8%. Without four-phonon scattering, whose calculated rates are unsure once they are so high, the mean width would be 8.0%. The solution itself came to 0.63 W/(m K), as a mean over directions. That and the figures below may be far off, and count as no values. In our tests, crystals that were too anharmonic mostly came out at 0.4 to 0.9 times their measured conductivities, but CuI at 4 times. The force constants were fitted to the forces in 52 randomly displaced supercells, with Born charges found by perturbation theory with r²SCAN.", "The heat capacity is 2.20 MJ/(m³ K). In displacements as large as classical thermal motion's, the cubic forces are 36% of the harmonic ones. The strongest bonds set that figure, which says little of a loosely held atom. Over all the modes, most of which carry little heat, the phonons' widths are on average 16.1% of their frequencies, and would be 8.0% without four-phonon scattering. Four-phonon collisions make 24% of the scattering of those that carry the heat.", "Half of the heat is carried by phonons below 39 cm⁻¹, and nine tenths below 183, in a spectrum that reaches 467 and whose widest gap runs from 260 to 364. Half is carried by free paths of over 5.4 nm, in modes that hold 0.74% of the heat capacity. Half is carried by phonons that are faster than 1.9 km/s, and half by those that live longer than 2.1 ps. These medians follow whichever modes still carry the heat, so more scattering can raise them.", "By frequency, in steps of 25 cm⁻¹ from zero, the shares of the heat are 21, 46, 13, 3, 4, 1, 1, 4, 2 and 2%, with 4% above 250. By branch, counted from the lowest at each wavevector, the first 6 carry 22, 25, 30, 1, 1 and 2%, and the other 24 together 20%.", "These are the 8 modes with the largest shares of the heat on this mesh of 729 wavevectors, each with its number of equivalent wavevectors, its frequency, speed and lifetime, and their joint share: branch 3 at q = (1/9, 1/9, 1/9), ×8, 27 cm⁻¹, 3.6 km/s, 6.5 ps, 11.0%; branch 3 at q = (1/3, 1/9, 1/9), ×24, 48 cm⁻¹, 2.9 km/s, 2.2 ps, 5.0%; branch 3 at q = (2/9, 0, 0), ×6, 30 cm⁻¹, 3.5 km/s, 3.9 ps, 4.2%; branch 2 at q = (2/9, 0, 0), ×6, 18 cm⁻¹, 2.1 km/s, 10 ps, 4.1%; branch 1 at q = (2/9, 0, 0), ×6, 18 cm⁻¹, 2.1 km/s, 10 ps, 4.1%; branch 1 at q = (1/9, 1/9, 1/9), ×8, 15 cm⁻¹, 2.1 km/s, 7.3 ps, 4.0%; branch 2 at q = (1/9, 1/9, 1/9), ×8, 15 cm⁻¹, 2.1 km/s, 7.3 ps, 4.0%; branch 3 at q = (2/9, 2/9, 0), ×12, 42 cm⁻¹, 3.2 km/s, 2.4 ps, 3.6%. The modes nearest Γ also stand for the longer waves that the mesh misses, so their shares, and those of the lowest frequencies, depend on the mesh. The four-phonon rates are sampled at random, so the lifetime and share of a mode that is scattered mostly that way can be far off.", "It would be 26% higher without four-phonon scattering, the same with one isotope of each element, and the same by relaxation times, which treat every collision as resisting the flow. Tunnelling between modes gives 44% of it, or 0.28 W/(m K), which is left out of the shares of the heat above. Our own correction for the longest sound waves, which phono3py's mesh samples poorly, gives 9% of the conductivity. In grains of 100 nm, whose walls scatter every phonon, it is 0.60 W/(m K), or 95% as much. That includes 0.28 W/(m K) of tunnelling, which was calculated again with the walls' scattering added to the modes' widths. Of the heat in those grains, tunnelling aside, half is carried below 42 cm⁻¹ and nine tenths below 187, and the lowest three branches carry 75%. Tunnelling isn't calculated again for the mean values without four-phonon scattering and with one isotope of each element, but is held at 0.28 W/(m K).", "By the fitted force constants, the lowest optical mode at Γ is 71 cm⁻¹, with 100% of its kinetic energy on Cs; and the lowest mode of the waves that double the cell, at L, is 49 cm⁻¹, moving the atoms mostly across the wavevector, with 74% of its kinetic energy on Cs, 14% on Y and 12% on F. A mode can be low because its atoms are heavy, so these shares needn't show which atom is held most loosely.", "At 600 K its phonons are strongly damped. Heat then also shifts their frequencies, which is left out, and can change the value by a third or more.", "A separate calculation of its harmonic spectrum, by frozen waves, found no imaginary mode at its own wavevectors."]}, "run_times": {"this_property": ["Drawing of randomly displaced supercells: 1 s on 4 vCPUs (Intel Xeon).", "r²SCAN single point, 46 runs: from 9 s (30 atoms, 4 k-points) to 25 s (40 atoms, 2×2×2 k-mesh) on 4 vCPUs (AMD EPYC), summing to 13 min.", "r²SCAN single point, 10 runs (50 atoms): from 9 s to 11 s (both of those: 2×2×2 k-mesh) on 16 vCPUs (AMD EPYC), summing to 99 s.", "r²SCAN DFPT permittivity and Born charges with their ground state (10 atoms, 4×4×4 k-mesh, further k-points of its own for the field's response): 13 s on 4 vCPUs (AMD EPYC).", "phono3py and FourPhonon, phonon Boltzmann transport with three-phonon scattering and randomly sampled four-phonon processes, after a fit of force constants to given forces (10 atoms, 729 three-phonon q-points): 47 s on 16 vCPUs (AMD EPYC).", "Together these used 92 vCPU-minutes."]}}